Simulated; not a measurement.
{"formula": "Mg4In7Sn", "space_group": "P-1", "property": "electric field gradients and quadrupole couplings", "method": {"name": "r²SCAN", "program": "dft", "known_error": "In our tests on 74 crystals, 83 quadrupole couplings of various elements lay typically 10% from the measured ones, and within 25% four times in five, though small ones can be far off."}, "notes": ["The gradients are for atoms at rest. Vzz is the tensor's principal value of largest size. A coupling is the size of eQVzz/h, for the isotope's tabulated quadrupole moment Q (Stone, IAEA, INDC(NDS)-0833, 2021). A site's number counts its element's sites in the structure's order.", "Spin–orbit coupling is left out, which can move the gradients at and beside In and Sn. In our tests it moved some heavy elements' by next to nothing, and Bi's in Bi₂Se₃ by over half.", "The remaining notes are on the crystal's structure and ground state.", "The crystal's structure is within 0.1 Å of space group C2/m."], "caution": "Some of these results are doubtful; see the notes after them.", "structure": {"cell": {"a": 4.458, "b": 5.594, "c": 12.868, "alpha": 81.42, "beta": 80.2, "gamma": 66.47}, "sites": [["Mg", "2i", 0.3379, 0.6568, 0.6678], ["Mg", "2i", 0.3395, 0.4046, 0.9173], ["In", "1a", 0, 0, 0], ["In", "2i", 0.0062, 0.2369, 0.7541], ["In", "2i", 0.3221, 0.1906, 0.1629], ["In", "2i", 0.331, 0.9256, 0.4118], ["Sn", "1g", 0, 0.5, 0.5]], "relaxed_in": "r²SCAN", "starting_structure": "a calculated one from the Alexandria database"}, "values": {"sites": {"Mg1": {"Vzz_1e21_V_per_m2": -0.11, "asymmetry": 0.71, "isotope": "25Mg", "quadrupole_coupling_size_MHz": 0.532, "highest_NQR_line_MHz": 0.148}, "Mg2": {"Vzz_1e21_V_per_m2": 0.15, "asymmetry": 0.85, "isotope": "25Mg", "quadrupole_coupling_size_MHz": 0.716, "highest_NQR_line_MHz": 0.194}, "In1": {"Vzz_1e21_V_per_m2": 6.06, "asymmetry": 0.64, "Vzz_axis": "at 84° to its shortest bond (to Mg)", "isotope": "115In", "quadrupole_coupling_size_MHz": 113, "highest_NQR_line_MHz": 18.2}, "In2": {"Vzz_1e21_V_per_m2": 3.17, "asymmetry": 0.76, "Vzz_axis": "along its bonds to In and Sn", "isotope": "115In", "quadrupole_coupling_size_MHz": 59.1, "highest_NQR_line_MHz": 9.37}, "In3": {"Vzz_1e21_V_per_m2": -1.64, "asymmetry": 0.92, "Vzz_axis": "along a", "isotope": "115In", "quadrupole_coupling_size_MHz": 30.7, "highest_NQR_line_MHz": 4.74}, "In4": {"Vzz_1e21_V_per_m2": 2.83, "asymmetry": 0.52, "Vzz_axis": "at 82° to its shortest bond (to Mg)", "isotope": "115In", "quadrupole_coupling_size_MHz": 52.8, "highest_NQR_line_MHz": 8.61}, "Sn": {"Vzz_1e21_V_per_m2": 9.53, "asymmetry": 0.03}}}, "ground_state": {"method": "r²SCAN", "program": "dft", "energy_above_hull_meV_per_atom": 62, "magnetic_order": "none"}, "notes_on_the_results": {"notes": ["At In1, a coarser mesh of k-points changes the gradient by 7%.", "At In2, a coarser mesh of k-points changes the gradient by 10%.", "At In3, a coarser mesh of k-points changes the gradient by 8%.", "At In4, a coarser mesh of k-points changes the gradient by 6%.", "By Löwdin's projections, In1's p orbital along the axis of Vzz holds 0.65 electrons, and the two across it 0.88 each on average; In2's p orbital along the axis of Vzz holds 0.67 electrons, and the two across it 0.79 each on average; In4's p orbital along the axis of Vzz holds 0.66 electrons, and the two across it 0.73 each on average. These counts move charge from anions to cations, so they compare only between sites with like neighbours, and to about 0.03 electron. In our tests such counts followed large changes of a gradient, but not always those of about 10%.", "At Mg1, Mg2 and Sn, a coarser mesh of k-points may change the gradient by up to a quarter, or by 0.04 × 10²¹ V/m² where it is small.", "Where the asymmetry is near 1, Vzz's sign and axis say little."]}, "run_times": {"this_property": ["r²SCAN single point with electric field gradients, 2 runs (12 atoms): 17 s (324 k-points) and 26 s (672 k-points) on 16 vCPUs (AMD EPYC).", "r²SCAN single point (12 atoms, 352 k-points): 25 s on 16 vCPUs (AMD EPYC).", "Together these used 18 vCPU-minutes."]}}